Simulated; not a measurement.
{"formula": "RuAl", "space_group": "Pm-3m", "property": "the elastic constants, and the bulk, shear and Young's moduli", "method": {"name": "small strains, starting from the crystal as relaxed in vdW-DF-cx", "program": "VASP 6.6.1", "run_in": "vdW-DF-cx", "as_run": ["VASP strained the relaxed crystal, in vdW-DF-cx."], "in_general": "The cell is strained slightly along each independent direction, its atoms are relaxed, and the elastic constants are read from the stresses, in the ground state's own method and magnetic order. The moduli are Hill's means for a dense polycrystal at 0 K. They say how a perfect crystal gives at first, and nothing of when it yields or breaks. Our DFT code, VASP or ABINIT gives the forces and stresses, and our own scripts fit the constants to them. Outside our DFT code they also relax the atoms, and they correct VASP's stress for its cutoff."}, "notes": ["VASP strained the relaxed crystal, in vdW-DF-cx."], "values": {"bulk_modulus_in_GPa": 218, "shear_modulus_in_GPa": 112, "Young's_modulus_in_GPa": 288}, "structure": {"cell": {"a": 2.982}, "sites": [["Ru", "1a", 0, 0, 0], ["Al", "1b", 0.5, 0.5, 0.5]], "relaxed_in": "vdW-DF-cx", "starting_structure": "a measured one from the Crystallography Open Database"}, "notes_on_the_results": {"notes": ["Elastic constants in GPa (atoms relaxed under strains of about 2%): C₁₁ = 336, C₁₂ = 159, C₄₄ = 132.", "A polycrystal, by Hill's mean: bulk modulus 218 GPa, shear modulus 112 GPa, Young's modulus 288 GPa, Poisson's ratio 0.28."]}, "run_times": {"this_calculation": ["The learned potential PET-OMat, finite-difference Hessian to precondition DFT's relaxation, 2 runs (2 atoms): 1 s each on 4 vCPUs (Intel Xeon).", "VASP, vdW-DF-cx relaxation in a fixed cell for the elastic constants, 2 runs (2 atoms, 27×27×27 k-mesh, 1 step): 1.9 to 2.5 min each on 16 vCPUs (AMD EPYC).", "Together these used 71 vCPU-minutes."]}}